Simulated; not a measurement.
{"formula": "Hf3TaV8", "space_group": "P3m1", "property": "electric field gradients and quadrupole couplings", "method": {"name": "r²SCAN", "program": "dft", "known_error": "In our tests on 74 crystals, none a known magnet or with a U, 83 quadrupole couplings lay typically 10% from the measured ones, but small ones can be far off, and in four salts with nearly degenerate d orbitals Fe's Mössbauer splittings were mostly 1.6 to 3 times too large."}, "notes": ["The gradients are for atoms at rest. Vzz is the tensor's principal value of largest size. A coupling is the size of eQVzz/h, for the isotope's tabulated quadrupole moment Q (Stone, IAEA, INDC(NDS)-0833, 2021). A site's number counts its element's sites in the structure's order.", "Spin–orbit coupling is left out, which can move the gradients at and beside Hf and Ta. In our tests it moved some heavy elements' by next to nothing, and Bi's in Bi₂Se₃ by over half.", "The gradients are those of the magnetic state, whose order, uneven filling of the orbitals or slight distortion can give a site a gradient or an asymmetry that the structure's symmetry forbids. Where it makes a site's atoms differ, the largest is given. An NQR line leaves out the hyperfine field of that order, which would split it.", "The remaining notes are on the crystal's structure and ground state.", "r²SCAN can give a metal moments that are too large, or that the real one lacks, and can choose the wrong order."], "caution": "Some of these results are doubtful; see the notes after them.", "values": {"sites": {"Hf1": {"Vzz_1e21_V_per_m2": 8.15, "asymmetry": 0.0, "isotope": "177Hf", "quadrupole_coupling_size_MHz": 664, "highest_NQR_line_MHz": 142}, "Hf2": {"Vzz_1e21_V_per_m2": 4.27, "asymmetry": 0.0, "isotope": "177Hf", "quadrupole_coupling_size_MHz": 348, "highest_NQR_line_MHz": 74.5}, "Hf3": {"Vzz_1e21_V_per_m2": -1.66, "asymmetry": 0.0, "isotope": "177Hf", "quadrupole_coupling_size_MHz": 135, "highest_NQR_line_MHz": 29.0}, "Ta": {"Vzz_1e21_V_per_m2": -0.91, "asymmetry": 0.0, "isotope": "181Ta", "quadrupole_coupling_size_MHz": 69.5, "highest_NQR_line_MHz": 14.9}, "V1": {"Vzz_1e21_V_per_m2": 3.58, "asymmetry": 0.0, "Vzz_axis": "along c", "isotope": "51V", "quadrupole_coupling_size_MHz": 4.5, "highest_NQR_line_MHz": 0.965}, "V2": {"Vzz_1e21_V_per_m2": 5.3, "asymmetry": 0.0, "Vzz_axis": "along c", "isotope": "51V", "quadrupole_coupling_size_MHz": 6.67, "highest_NQR_line_MHz": 1.43}, "V3": {"Vzz_1e21_V_per_m2": 0.62, "asymmetry": 0.7, "Vzz_axis": "towards a neighbouring V", "isotope": "51V", "quadrupole_coupling_size_MHz": 0.775, "highest_NQR_line_MHz": 0.157}, "V4": {"Vzz_1e21_V_per_m2": -1.9, "asymmetry": 0.23, "Vzz_axis": "at right angles to c", "isotope": "51V", "quadrupole_coupling_size_MHz": 2.39, "highest_NQR_line_MHz": 0.51}}}, "structure": {"cell": {"a": 5.168, "c": 8.292}, "sites": [["Hf", "1a", 0, 0, 0], ["Hf", "1a", 0, 0, 0.3825], ["Hf", "1b", "1/3", "2/3", 0.5098], ["Ta", "1b", "1/3", "2/3", 0.8793], ["V", "1c", "2/3", "1/3", 0.4389], ["V", "1c", "2/3", "1/3", 0.9453], ["V", "3d", 0.4949, 0.5051, 0.1877], ["V", "3d", 0.8351, 0.1649, 0.6965]], "relaxed_in": "r²SCAN", "starting_structure": "a calculated one from the Alexandria database"}, "ground_state": {"method": "r²SCAN", "program": "dft", "energy_above_hull_meV_per_atom": 32, "magnetic_order": "ferromagnetic", "kind_of_order_is_decided_in_this_method": false}, "notes_on_the_results": {"notes": ["By Löwdin's projections, V1's d orbitals hold 3.98 electrons, and dxy + dx²−y² − (dxz + dyz)/2 − dz² is −0.10, with z along the axis of Vzz; V2's d orbitals hold 4.01 electrons, and dxy + dx²−y² − (dxz + dyz)/2 − dz² is −0.16, with z along the axis of Vzz; V4's d orbitals hold 4.01 electrons, and dxy + dx²−y² − (dxz + dyz)/2 − dz² is +0.05, with z along the axis of Vzz. These counts move charge from anions to cations, so they compare only between sites with like neighbours, and to about 0.03 electron. A positive imbalance makes Vzz more positive, but uneven p orbitals, which aren't counted, often outweigh it.", "At Hf1, Hf2, Hf3 and Ta, a coarser mesh of k-points may change the gradient by up to a quarter, or by 0.04 × 10²¹ V/m² where it is small.", "The remaining notes are on the crystal's structure and ground state.", "The magnetic order is undecided, since the lowest states are too close to rank with confidence."]}, "run_times": {"this_property": ["r²SCAN single point with electric field gradients, 2 runs (12 atoms, spin-polarised): 2.3 min (576 k-points) and 3.1 min (1,176 k-points) on 16 vCPUs (AMD EPYC).", "r²SCAN single point (12 atoms, 576 k-points, spin-polarised): 2.1 min on 16 vCPUs (AMD EPYC).", "Together these used 2.0 vCPU-hours."]}}